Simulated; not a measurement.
{"formula": "Rb3BeH5", "space_group": "I4/mcm", "property": "orbital make-up of the electronic states", "method": {"name": "r²SCAN, with Löwdin's projections of the states", "program": "our DFT code", "known_error": "In our tests on 61 crystals, our DFT code and VASP agreed within 0.05 eV on a centre and 1 point on a share nine times in ten, but another choice of orbitals often changes a share by 10 to 60% of itself, and typically moves a centre by 0.1 eV, or by 0.3 for an early metal's d and 0.7 for a metal's p."}, "notes": ["Our DFT code projects the states on free atoms' orbitals, made orthogonal by Löwdin's method, and our own script averages over energy, so counts and shares are approximate.", "A shell's centre is the mean energy of the middle 80% of its filled states, over all its element's atoms, and its marks are the means around their 10% and 90% points. Its count includes its share of the bonds, so a formally empty shell has one too.", "Energies are from the valence-band top, and states are counted down to −12 eV, or −17 for Rb 4p. A shell may have gaps between its marks, so its centre is a mean and needn't be a level. Weight in a distant band can pull a mark far out, and the centre too.", "The shares of the highest filled and the lowest empty state are means over any states that are degenerate with them. Those within 0.3 eV can differ, since a flatter band nearby can outweigh that state.", "These states are calculated without spin–orbit coupling, which would split Rb 4p.", "The remaining notes are on the crystal's structure and ground state.", "The gap in r²SCAN is typically 20 to 30% too narrow, by our tests."], "caution": "Some of these results are doubtful; see the notes after them.", "structure": {"cell": {"a": 7.688, "c": 11.185}, "sites": [["Rb", "4a", 0, 0, 0.25], ["Rb", "8h", 0.1769, 0.6769, 0], ["Be", "4b", 0, 0.5, 0.25], ["H", "4c", 0, 0, 0], ["H", "16l", 0.1098, 0.6098, 0.3267]], "relaxed_in": "r²SCAN", "starting_structure": "a calculated one from the Alexandria database"}, "values": {"filled_shells": {"Rb 4p": {"electrons_per_atom": 6.0, "centre_eV": -10.69, "lower_mark_eV": -11.0, "upper_mark_eV": -10.4}, "H 1s": {"electrons_per_atom": 1.3, "centre_eV": -1.74, "lower_mark_eV": -4.3, "upper_mark_eV": -0.6}}, "shares_within_0.3_eV_of_the_valence_band_top_percent": {"H 1s": 87, "the rest": 13}, "shares_within_0.3_eV_of_the_conduction_band_bottom_percent": {"H 1s": 6, "the rest": 94}, "shares_of_the_highest_filled_state_percent": {"H 1s": 93, "the rest": 7}, "shares_of_the_lowest_empty_state_percent": {"H 1s": 3, "the rest": 97}}, "ground_state": {"method": "r²SCAN", "program": "our DFT code", "energy_above_hull_meV_per_atom": 8, "magnetic_order": "none"}, "notes_on_the_results": {"notes": ["The highest energy at which Rb 4p holds most of the states is −10.40 eV, and the next band begins 5.65 eV above that.", "The rest of the states lies in shells that aren't named, such as most elements' outer s, or in no orbital, as between the atoms. At the conduction-band bottom it is so large that the named shells are a poor description. Most metals' empty p shells aren't projected on, so their neighbours' counts and shares take in part of that weight."]}, "run_times": {"this_property": ["Our DFT code, r²SCAN single point with density of states (18 atoms, 5×5×5 k-mesh, 10×10×10 k-mesh for the density of states): 13 s on 16 vCPUs (Intel Xeon)."]}}